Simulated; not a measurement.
{"formula": "In2VO5", "space_group": "Pna2_1", "property": "surface energy and band edges", "of": {"face": "(1 0 0)", "termination": "2 O, with InV at 0.28 Å beneath it as cut"}, "method": {"name": "r²SCAN+U (U = 1 eV on V) on a slab", "program": "dft", "known_error": "Magnets with a gap are untested, and on ten faces of other crystals ionisation energies were on average 0.8 eV too low in r²SCAN and 0.4 eV off in HSE06, and up to 1.7 and 1.1 too low. No slab in those tests had a U."}, "notes": ["The slab was started in the crystal's magnetic order, and no other was tried at the face.", "The band edges are the crystal's own, and leave out the face's states in the gap.", "The moments are sizes, for each element's outermost atoms, however deep those lie. Each is within a sphere whose radius is about 0.4 of its atom's shortest bond, so a change in that bond at the face changes the value by that alone.", "The cut breaks 7.8 In–O (2.11 to 2.19 Å) and 7.8 V–O (2.02 to 2.25 Å) bonds per nm², for the two new faces together.", "In the slab's middle, the orbitals that have a U started from the crystal's own filling. Near its faces they went on from a thinner slab's, which had started from that too. The free atoms were slightly shaken. The outer ions' other fillings weren't searched, and one may lie lower.", "The slab is bare and stoichiometric. A learned potential (PET-OMat) chose its cut and starting positions, from which r²SCAN+U relaxed it, with its middle held. A reconstruction may have been missed.", "The remaining notes are on the crystal's structure and ground state.", "r²SCAN+U can choose the wrong magnetic order, or give one to a crystal that really has none.", "A U can give moments to a compound with one d electron that really has none, as it does the metal SrVO₃, and VO₂, whose ions really pair.", "With a U, an order of the d orbitals can distort a crystal far more than it really does."], "caution": "The crystal's structure or ground state is in some doubt; see the notes after the results.", "structure": {"cell": {"a": 7.264, "b": 14.917, "c": 3.458}, "sites": [["In", "4a", 0.1, 0.0836, 0], ["In", "4a", 0.1711, 0.7398, 0.0025], ["V", "4a", 0.1078, 0.423, 0.9766], ["O", "4a", 0.0621, 0.1758, 0.5017], ["O", "4a", 0.0686, 0.4531, 0.4974], ["O", "4a", 0.1269, 0.6499, 0.4985], ["O", "4a", 0.1554, 0.9944, 0.4991], ["O", "4a", 0.2395, 0.3224, 0.0089]], "relaxed_in": "r²SCAN+U (U = 1 eV on V)", "starting_structure": "a measured one from the Crystallography Open Database", "slab": {"atoms": 96, "thickness_A": 21.8, "surface_cell": {"a": 3.46, "b": 14.92, "gamma": 90.0}}}, "values": {"surface_energy_J_per_m2": 1.19, "ionisation_energy_eV": 4.94, "electron_affinity_eV": 4.15, "gap_at_face_eV": 0.56, "filled_surface_states_above_valence_top_eV": 0.22, "tensile_surface_stress_averaged_over_directions_N_per_m": 1.5, "outer_atoms_move_out_from_slab_middle_A": {"O": {"least": -0.02, "greatest": 0.15}}, "moment_within_spheres_of_topmost_atoms_μB": {"V": 0.74}, "their_moment_within_spheres_in_the_crystal_μB": {"V": 0.75}}, "ground_state": {"method": "r²SCAN+U", "program": "dft", "energy_above_hull_meV_per_atom": 0, "magnetic_order": "ferromagnetic", "kind_of_order_is_decided_in_this_method": false}, "notes_on_the_results": {"notes": ["A calculation of the band edges in HSE06 failed.", "Another cut of this face gives 1.2 J/m².", "The remaining notes are on the crystal's structure and ground state.", "The crystal's relaxation began in space group Pnma with 32 atoms in the primitive cell, and didn't keep that symmetry.", "The magnetic order is undecided, since the lowest states are too close to rank with confidence.", "The gap depends on the order: in r²SCAN+U and on the same k-points, another state, with opposed spins and no net moment, has a gap that is 0.10 eV wider."]}, "run_times": {"this_property": ["The learned potential PET-OMat, first guess at the structure, which DFT may not use (32 atoms): 8 s on 4 vCPUs (AMD EPYC).", "The learned potential PET-OMat, screening and relaxations of candidate slabs, 4 runs: from 71 s (at most 96 atoms, 1 face) to 9.9 min (at most 200 atoms, 7 faces) on 16 vCPUs (AMD EPYC), summing to 17 min.", "r²SCAN+U relaxation in a fixed cell, 6 runs (spin-polarised): from 12 min (32 atoms, 90 k-points, 8 steps) to 80 min (64 atoms, 14 k-points, cell with vacuum, 19 steps) on 16 vCPUs (AMD EPYC), summing to 3.1 h.", "r²SCAN+U relaxation in a fixed cell, 4 runs (spin-polarised, cell with vacuum): from 25 min (64 atoms, 33 k-points, 4 steps) to 2.9 h (64 atoms, 14 k-points, 11 steps) on 32 vCPUs (AMD EPYC), summing to 4.9 h.", "r²SCAN+U single point, 8 runs (spin-polarised): from 61 s (32 atoms, 90 k-points) to 7.8 min (64 atoms, 10 k-points, cell with vacuum) on 16 vCPUs (AMD EPYC), summing to 31 min.", "r²SCAN+U single point, 4 runs (spin-polarised): from 4.0 min (32 atoms, 640 k-points) to 20 min (64 atoms, 64 k-points, cell with vacuum) on 32 vCPUs (AMD EPYC), summing to 44 min.", "r²SCAN+U single point with band energies, 2 runs (96 atoms, 18 k-points, bands at 29 k-points, spin-polarised, cell with vacuum): 21 to 37 min each on 32 vCPUs (Intel Xeon).", "r²SCAN+U single point with band energies (32 atoms, 24 k-points, bands at 1 k-point, spin-polarised): 80 s on 4 vCPUs (AMD EPYC).", "r²SCAN+U single point with band energies (32 atoms, 72 k-points, bands at 1 k-point, spin-polarised): 55 s on 16 vCPUs (AMD EPYC).", "HSE06 single point with band energies (32 atoms, 24 k-points, bands at 6 k-points, spin-polarised): 11 min on 16 vCPUs (AMD EPYC).", "HSE06 single point, unfinished, 2 runs (64 atoms, 10 k-points, spin-polarised, cell with vacuum): 20 h each on 16 vCPUs (AMD EPYC).", "r²SCAN+U relaxation in a fixed cell, with its SCF unconverged (64 atoms, 14 k-points, spin-polarised, cell with vacuum, 2 steps): 31 min on 16 vCPUs (AMD EPYC).", "Together these used 925 vCPU-hours.", "These runs were for 4 cuts of its faces together."]}}